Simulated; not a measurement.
{"formula": "V2O3", "space_group": "P-1", "property": "orbital make-up of the electronic states", "method": {"name": "r²SCAN+U (U = 1 eV on V), with Löwdin's projections of the states", "program": "our DFT code", "known_error": "In our tests on eleven compounds of Cr to Ni, VASP's U, which acts on other orbitals than our DFT code's, gave the d states 1 to 9 points more of the valence edge, in one made the lowest empty state another band's, and moved the d states' centre up by up to 0.4 eV and the anion's p down by up to 0.6 in the five where those were compared, while another choice of orbitals often changes a share by 10 to 60% of itself."}, "notes": ["Our DFT code projects the states on free atoms' orbitals, made orthogonal by Löwdin's method, and our own script averages over energy, so counts and shares are approximate.", "A shell's centre is the mean energy of the middle 80% of its filled states, over all its element's atoms, and its marks are the means around their 10% and 90% points. Its count includes its share of the bonds, so a formally empty shell has one too.", "What a shell has below the lowest energy that is counted, as in the 2s bands of N, O and F, is left out, so its count can be short.", "Energies are from the valence-band top, and states are counted down to −12 eV. A shell may have gaps between its marks, so its centre is a mean and needn't be a level. Weight in a distant band can pull a mark far out, and the centre too.", "The U lowers the filled states of the shell that it acts on and raises the empty ones, so these figures depend on its size.", "The shares of the highest filled and the lowest empty state are means over any states that are degenerate with them. Those within 0.3 eV can differ, since a flatter band nearby can outweigh that state.", "The rest of the states lies in shells that aren't named, such as most elements' outer s, or in no orbital, as between the atoms. Most metals' empty p shells aren't projected on, so their neighbours' counts and shares take in part of that weight.", "The remaining notes are on the crystal's structure and ground state.", "In our tests on oxides, the gap in r²SCAN with a U missed measured ones by 0.5 eV on average, and was about as often too wide as too narrow.", "r²SCAN+U can choose the wrong magnetic order, or give one to a crystal that really has none.", "With a U, an order of the d orbitals can distort a crystal far more than it really does."], "caution": "The crystal's structure or ground state is in some doubt; see the notes after the results.", "values": {"filled_shells": {"V 3d": {"electrons_per_atom": 3.1, "centre_eV": -2.57, "lower_mark_eV": -6.3, "upper_mark_eV": -0.3}, "O 2p": {"electrons_per_atom": 5.0, "centre_eV": -4.71, "lower_mark_eV": -6.7, "upper_mark_eV": -2.7}}, "shares_within_0.3_eV_of_the_valence_band_top_percent": {"V 3d": 76, "O 2p": 22, "the rest": 2}, "shares_within_0.3_eV_of_the_conduction_band_bottom_percent": {"V 3d": 89, "O 2p": 9, "the rest": 2}, "shares_of_the_highest_filled_state_percent": {"V 3d": 71, "O 2p": 27, "the rest": 2}, "shares_of_the_lowest_empty_state_percent": {"V 3d": 86, "O 2p": 11, "the rest": 2}}, "structure": {"cell": {"a": 3.026, "b": 7.525, "c": 13.039, "alpha": 98.7, "beta": 90.99, "gamma": 90.95}, "sites": [["V", "2i", 0.2341, 0.3205, 0.2797], ["V", "2i", 0.2435, 0.9545, 0.8855], ["V", "2i", 0.2436, 0.672, 0.2168], ["V", "2i", 0.2484, 0.3115, 0.9843], ["V", "2i", 0.2497, 0.3709, 0.5694], ["V", "2i", 0.2582, 0.0046, 0.601], ["O", "2i", 0.2342, 0.1864, 0.8269], ["O", "2i", 0.2365, 0.1318, 0.4739], ["O", "2i", 0.2404, 0.4537, 0.4248], ["O", "2i", 0.2524, 0.8538, 0.7112], ["O", "2i", 0.2525, 0.8817, 0.027], ["O", "2i", 0.2569, 0.5521, 0.0749], ["O", "2i", 0.2614, 0.7972, 0.3623], ["O", "2i", 0.2642, 0.2247, 0.1321], ["O", "2i", 0.2754, 0.4861, 0.7304]], "relaxed_in": "r²SCAN+U (U = 1 eV on V)", "starting_structure": "a calculated one from the Materials Project"}, "ground_state": {"method": "r²SCAN+U", "program": "our DFT code", "energy_above_hull_meV_per_atom": 33, "magnetic_order": "antiferromagnetic"}, "notes_on_the_results": {"notes": ["The remaining notes are on the crystal's structure and ground state.", "The crystal's relaxation began in space group P2_1/m with 30 atoms in the primitive cell, and didn't keep that symmetry.", "The crystal lies 33 meV per atom above another structure of this formula, a measured one (COD 1532125) in space group C2/c.", "The electrons with a U may settle in several states, and this is the lowest that a search found in this cell."]}, "run_times": {"this_property": ["Our DFT code, r²SCAN+U single point with density of states (60 atoms, 60 k-points, 400-point k-mesh for the density of states, spin-polarised): 17 min on 16 vCPUs (AMD EPYC)."]}}